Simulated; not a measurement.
{"formula": "MnF4", "space_group": "I4_1/a", "property": "Bader charges", "method": {"name": "r²SCAN+U (U = 1.7 eV on Mn), with Bader's analysis of the density", "program": "our DFT code", "known_error": "In our tests on over 100 crystals, our DFT code's and VASP's mean charges of an element differed by 0.01 e in the median, and by about 0.3 e at most, in perchlorates, where our DFT code's match a calculation with all the electrons."}, "notes": ["Sites are numbered by element in the order of the structure's list, and are given only where an element's atoms differ by 0.05 e or more.", "A Bader charge is not an oxidation state: in a salt it's usually smaller, and in an alloy it also counts how the atoms share the space.", "Our own script averages the atoms' charges, and gives any maximum of the density on a bond between two like atoms of a non-metal or metalloid to those atoms.", "The remaining notes are on the crystal's structure and ground state.", "In our tests on five chlorides and bromides, the gap in r²SCAN with a U was up to 1.5 eV too narrow. We have tested no fluoride, whose gap may be several eV too narrow.", "r²SCAN+U can choose the wrong magnetic order, or give one to a crystal that really has none."], "caution": "The crystal's structure or ground state is in some doubt; see the notes after the results.", "values": {"mean_charges_e": {"Mn": 2.26, "F": -0.56}, "charges_of_unlike_sites_e": {"F1": -0.64, "F2": -0.5, "F3": -0.5, "F4": -0.63}, "mean_basin_volumes_Å3": {"Mn": 6.4, "F": 13.5}}, "structure": {"origin_choice": 2, "cell": {"a": 12.611, "c": 6.061}, "sites": [["Mn", "16f", 0.1203, 0.12, 0.2634], ["F", "16f", 0.0254, 0.3822, 0.2194], ["F", "16f", 0.0296, 0.3612, 0.7993], ["F", "16f", 0.1128, 0.0206, 0.4535], ["F", "16f", 0.1308, 0.017, 0.0264]], "relaxed_in": "r²SCAN+U (U = 1.7 eV on Mn)", "starting_structure": "a calculated one from the Materials Project"}, "ground_state": {"method": "r²SCAN+U", "program": "our DFT code", "energy_above_hull_meV_per_atom": 0, "magnetic_order": "antiferromagnetic", "kind_of_order_is_decided_in_this_method": false}, "notes_on_the_results": {"notes": ["The remaining notes are on the crystal's structure and ground state.", "The magnetic order is undecided, since the lowest states are too close to rank with confidence.", "The gap depends on the order: in r²SCAN+U and on the same k-points, another state, with a net moment of 3.0 μB per formula unit, has a gap that is 0.26 eV narrower."]}, "run_times": {"this_property": ["Our DFT code, r²SCAN+U single point with Bader charges (40 atoms, 81 k-points, spin-polarised): 73 s on 16 vCPUs (AMD EPYC)."]}}